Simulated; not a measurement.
{"formula": "Sc3Cu3Zn8", "space_group": "Immm", "property": "orbital make-up of the electronic states", "method": {"name": "r²SCAN, with Löwdin's projections of the states", "program": "our DFT code", "known_error": "In our tests on 61 crystals, our DFT code and VASP agreed within 0.05 eV on a centre and 1 point on a share nine times in ten, but another choice of orbitals often changes a share by 10 to 60% of itself, and typically moves a centre by 0.1 eV, or by 0.3 for an early metal's d and 0.7 for a metal's p."}, "notes": ["Our DFT code projects the states on free atoms' orbitals, made orthogonal by Löwdin's method, and our own script averages over energy, so counts and shares are approximate.", "A shell's centre is the mean energy of the middle 80% of its filled states, over all its element's atoms, and its marks are the means around their 10% and 90% points. Its count includes its share of the bonds, so a formally empty shell has one too.", "In our tests against measurement (in arXiv:1505.05245 and arXiv:2007.11150), r²SCAN put the d states of Zn and Cd 1.6 to 3.2 eV too high.", "Energies are from the Fermi level, and states are counted down to −12 eV, or −17 for Sc 3d and Zn 3d. A shell may have gaps between its marks, so its centre is a mean and needn't be a level. Weight in a distant band can pull a mark far out, and the centre too.", "Densities of states are of both spins, and are converged to about 5%, except beside narrow peaks and in dips. Those at the Fermi level are averaged over about 0.1 eV, so beside a steep edge they take in its tail.", "The d shell of Sc is wide enough to take in part of the neighbours' states, so its weight in the filled states and at the Fermi level can be too high."], "caution": "Some of these results are doubtful; see the notes after them.", "structure": {"cell": {"a": 4.221, "b": 8.51, "c": 12.019}, "sites": [["Sc", "2a", 0, 0, 0], ["Sc", "4i", 0, 0, 0.2919], ["Cu", "2d", 0.5, 0, 0.5], ["Cu", "4h", 0, 0.1639, 0.5], ["Zn", "8l", 0, 0.2872, 0.1309], ["Zn", "8l", 0, 0.358, 0.3448]], "relaxed_in": "r²SCAN", "starting_structure": "a calculated one from the Alexandria database"}, "values": {"filled_shells": {"Sc 3d": {"electrons_per_atom": 2.2, "centre_eV": -1.75, "lower_mark_eV": -5.7, "upper_mark_eV": -0.2}, "Cu 3d": {"electrons_per_atom": 9.8, "centre_eV": -3.21, "lower_mark_eV": -4.2, "upper_mark_eV": -2.3}, "Zn 3d": {"electrons_per_atom": 10.0, "centre_eV": -7.54, "lower_mark_eV": -8.0, "upper_mark_eV": -7.0}}, "states_at_the_fermi_level_per_eV_per_atom": 0.58, "mean_states_per_eV_per_atom_in_ranges_from_the_fermi_level": {"−1.5 to 0 eV": 0.47, "−0.3 to 0 eV": 0.48, "0 to 0.3 eV": 0.59, "0 to 1.5 eV": 0.47}, "shares_at_the_fermi_level_percent": {"Sc 3d": 52, "Cu 3d": 5, "Zn 3d": 1, "the rest": 43}, "states_at_the_fermi_level_per_eV_per_atom_of_its_element": {"Sc 3d": 1.4, "Cu 3d": 0.13, "Zn 3d": 0.012}}, "ground_state": {"method": "r²SCAN", "program": "our DFT code", "energy_above_hull_meV_per_atom": 44, "magnetic_order": "none"}, "notes_on_the_results": {"notes": ["Within 1.5 eV of the Fermi level the density of states, per eV and atom and averaged over about 0.1 eV, is highest (0.59) at +0.05 eV. Within 1.5 eV of the Fermi level it is lowest (0.36) at the lower end of that range.", "The rest of the states lies in shells that aren't named, such as most elements' outer s, or in no orbital, as between the atoms. At the Fermi level it is so large that the named shells are a poor description. Most metals' empty p shells aren't projected on, so their neighbours' counts and shares take in part of that weight."]}, "run_times": {"this_property": ["Our DFT code, r²SCAN single point with density of states (14 atoms, 9×9×9 k-mesh, 17×17×17 k-mesh for the density of states): 80 s on 16 vCPUs (AMD EPYC)."]}}